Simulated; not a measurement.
{"material": "amorphous Y₆₅Zr₁₉Hf₁₀Ta₆ oxide", "nominal_atomic_percent": {"Hf": 3.7, "O": 63.03, "Ta": 2.22, "Y": 24.03, "Zr": 7.02}, "how_its_cells_were_made": "The learned potential PET-MAD-S 1.6 cooled 6 melts of about 100 atoms (starting temperature 3500 to 4300 K) at 85 to 700 K/ps, with its pressure corrected to DFT's, to 45% of their starting temperature, and then to 300 K in a few ps. VASP, in r²SCAN+rVV10 without spin, then relaxed each glass's atoms and volume at 0 K. Springs kept the hot anions from pairing. So fast a quench leaves more disorder than a real glass has, and the composition may really crystallise or unmix.", "cells": 6, "density": {"method": "The volume that VASP's r²SCAN+rVV10 gave after the learned potential's quench.", "known_error": "It was 4% from the measured density (root mean square) in 45 oxide glasses and dense films.", "g_per_cm3": 5.89}, "thermal_conductivity": {"method": "Calculated by the harmonic theory of Allen and Feldman, in r²SCAN+rVV10 without spin, by our plane-wave PAW DFT code. That relaxed each cell's atoms again at its volume, to 0.003 eV/Å, and found its force constants by perturbation theory, at 500 eV and Γ. They were interpolated to 4×4×4 wavevectors, with the long-ranged forces of the Born charges. A mode's diffusivity sums its couplings to the others by the heat flux, and we gave that sum's delta function a Gaussian's standard deviation of 1 meV, which is four spacings of the lower half of the modes. The modes have Bose–Einstein statistics, and the structure is frozen at every temperature. Anharmonicity, the long free paths of sound waves, any electrons' heat and a film's interfaces are left out.", "known_error": "It usually reads low, and it failed its check on films. For about 55 bulk oxide glasses at room temperature, it gave a median 0.8 of the measured value, and 0.65 to 1.1 for eight in ten. About a quarter of those were measured as diffusivities, which we multiplied by our own heat capacities. For 19 oxide and nitride films the median was 0.8 too, but that range was 0.5 to 1.6, and it predicted the changes between one laboratory's films no better than assuming none. In–Zn and In–Ga–Zn oxides read 0.45 to 0.75, and no oxide of Hf or Zr could be checked. Other temperatures are nearly unchecked, and the cold values can be much lower still, as Si₃N₄'s was at 100 K.", "numerical_tests": "In tests on three to fourteen oxide cells each, other k-points, a higher cutoff or HSE06 moved the value at 300 K by under 2%. Twice the atoms moved Al₂O₃'s by 2%, and SiO₂'s by −1 ± 8%. VASP's force constants, with our own sum, agreed within 3% in two cells.", "cautions": ["Some of these results are doubtful; see the notes after them."], "at_300_k_w_per_m_k": 0.915, "its_standard_error_over_the_cells": 0.01, "by_cell_at_300_k_w_per_m_k": {"1": 0.936, "2": 0.883, "3": 0.891, "4": 0.955, "5": 0.906, "6": 0.919}, "thermal_diffusivity_at_300_k_mm2_per_s": 0.383, "by_temperature_w_per_m_k": {"100 K": 0.478, "150 K": 0.656, "200 K": 0.777, "250 K": 0.859, "300 K": 0.915, "400 K": 0.982, "500 K": 1.02, "600 K": 1.04}, "notes_on_the_results": {"cautions": ["In cell 1, the Bragg reflections are near or over our limit for a glass, so there may be some crystalline order."]}}, "minimum_thermal_conductivity": {"method": "Cahill and Pohl's formula, for comparison, with the speeds of sound from Voigt's averages of VASP's r²SCAN+rVV10 elastic constants. For those a learned potential proposed how the ions follow a strain.", "known_error": "For about 75 oxides and nitrides, the value at 300 K was a median 1.0 times the measured one, and 0.7 to 1.6 for eight in ten. Such cells' Young's moduli average about a fifth under the measured ones, so the speeds are probably a tenth low.", "longitudinal_and_transverse_speeds_km_per_s": [5.35, 2.7], "at_300_k_w_per_m_k": 0.93, "at_high_temperature_w_per_m_k": 1.0}, "thermodynamics": {"method": "Our harmonic sums over the same r²SCAN+rVV10 modes of our DFT code, at constant volume.", "known_error": "They weren't checked against measurements. They leave out anharmonicity, expansion, the glass transition and the configurational entropy.", "heat_capacity_j_per_g_k": {"100 K": 0.171, "150 K": 0.259, "200 K": 0.326, "250 K": 0.372, "300 K": 0.405, "400 K": 0.446, "500 K": 0.468, "600 K": 0.481}, "vibrational_entropy_at_300_k_j_per_k_and_mole_of_atoms": 20.9, "zero_point_energy_mev_per_atom": 62.3}, "vibrations": {"method": "Our sums over the same harmonic r²SCAN+rVV10 modes and Allen–Feldman diffusivities of our DFT code, with the cells pooled. A participation ratio is 1 where all atoms share a mode's energy equally.", "known_error": "They weren't checked against measurements. In four cells of various glasses, VASP's wavenumbers agreed within about 5 cm⁻¹ (root mean square). So small a cell describes the lowest band poorly, and overstates a localised mode's participation ratio.", "columns": ["per cent of the modes", "their mean diffusivity in mm²/s", "per cent of the conductivity at 300 K", "their mean participation ratio at Γ", "per cent of the infrared intensity at Γ, by the Born charges of every cell"], "by_wavenumber_per_cm": {"0 to 50": [1.5, 1.036, 5.1, 0.25, 0.1], "50 to 100": [7.0, 0.594, 13.6, 0.26, 1.1], "100 to 150": [10.3, 0.503, 16.6, 0.31, 2.0], "150 to 200": [10.2, 0.449, 14.3, 0.35, 4.4], "200 to 250": [9.5, 0.386, 11.1, 0.4, 8.2], "250 to 300": [9.3, 0.313, 8.4, 0.42, 13.4], "300 to 350": [8.2, 0.28, 6.3, 0.38, 19.0], "350 to 400": [8.4, 0.287, 6.1, 0.35, 15.7], "400 to 450": [8.1, 0.281, 5.4, 0.33, 11.6], "450 to 500": [7.0, 0.274, 4.2, 0.31, 8.8], "500 to 550": [5.6, 0.271, 3.1, 0.29, 5.0], "550 to 600": [5.0, 0.289, 2.7, 0.29, 4.3], "600 to 650": [3.8, 0.288, 1.8, 0.26, 2.8], "650 to 700": [2.5, 0.25, 0.9, 0.19, 1.4], "700 to 750": [2.2, 0.148, 0.4, 0.12, 1.3], "750 to 800": [1.0, 0.085, 0.1, 0.06, 0.7], "800 to 850": [0.3, 0.005, 0.0, 0.04, 0.1], "850 to 900": [0.1, 0.003, 0.0, 0.04, 0.0]}}, "dielectric_response": {"method": "Perturbation theory in r²SCAN+rVV10 by our DFT code, on a shifted 2×2×2 mesh, with the ions' part from the harmonic modes at Γ. One soft mode can dominate that part in a cell, so these are medians over every cell.", "known_error": "These weren't themselves checked against measurements. In 356 oxide cells both constants were a median 2% above those of a method in VASP, whose static constant erred by about 25% against measured oxides. That one was 1.6 to 1.8 times too high for five of nine films with much La or Zr, and only 0.4 to 0.6 of the four highest measured constants, those of Nb₂O₅, SrTa₂O₆, LaLuO₃ and a bismuth borate.", "electronic_dielectric_constant": 4.14, "static_dielectric_constant": 20.5, "mean_born_charges_e": {"Hf": 4.76, "O": -2.48, "Ta": 5.56, "Y": 3.81, "Zr": 4.92}}, "notes_on_the_results": {"remarks": ["2 of the 6 melts showed Bragg peaks at first, and ended amorphous only when cooled again, faster."]}, "run_times": ["r²SCAN+rVV10 relaxation, perturbation theory with a field and Allen–Feldman sums in our DFT code, 6 runs (100 to 103 atoms): 585 to 768 s each on 16 vCPUs (AMD EPYC)."]}